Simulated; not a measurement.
{"material": "amorphous Ba₂P₂O₇ on 4H-SiC", "family": "amorphous insulators on GaN and silicon carbide", "design": {"channel": "4H-SiC", "host": "P", "guest": "Ba", "share": 0.5, "nitrogen": 0}, "what": "one periodic stack of amorphous Ba₂P₂O₇ and 4H-SiC(0001), with two interfaces", "formula": "Ba18C120H24O75P18Si120", "method": "Quenched from the melt with the learned potential PET-MAD, and partly relaxed in r²SCAN with the channel's inner planes held. The barriers use this stack's line-up, HSE06 edges for the channel, and dielectric-dependent PBE0 edges for the vibrating glass. The channel is two mirrored halves, whose backs are capped with hydrogen and face each other across a gap.", "check_against_measurements": {"summary": "Barriers for holes were compared with 18 photoemission values from three groups, mostly of simple oxides on GaN. A change of insulator within one group's values was 0.63 eV off, against 1.03 eV for predicting no change, but among the metal oxides alone it was hardly better than predicting no change. Barriers for electrons failed the same check (1.6 eV off, no better than no change), and oxynitrides, the interface's own dipole and the other properties are unchecked.", "properties": {"barrier for holes": {"bar": "missed, with an error in a change of 0.63 eV, where 0.5 was allowed and predicting no change gives 1.03", "least_change_taken_as_resolved": "0.65 eV"}}, "failed": {"barrier for electrons": "an error in a change of 1.63 eV, against a bar of 0.50 and 1.60 for predicting no change"}}, "known_limit": "Against 12 measured cases on GaN and SiC, ten of this method's conduction edges were within about 0.8 eV, as often high as low. MgO's was about 3 eV too low, and that of an oxide of Al and Ti 1.5 eV too high. So a change in the barrier for electrons between insulators was no better than predicting none.", "caveats": ["By our own rule, a cell is partly crystallised if its cations' strongest Bragg peak is over half a perfect crystal's. Glassy ones have 0.15 to 0.4 of it, and some lie between.", "The hybrid's gaps of these glasses can miss those of real films by about 2 eV either way. Silica's is 9.9 eV against a measured 8.9 (Afanas'ev and Stesmans, 2000), and MgO's barriers on GaN are 2.3 eV for holes and 0.1 for electrons, against a measured 1.2 and 2.8 (Supardan and colleagues, 2019)."], "quench_ps": 13.8, "partly_crystallised": false, "strongest_bragg_peak_of_the_cations": 0.305, "barriers_ev": {"electrons": 2.531, "holes": 2.149}, "r2scan_gap_at_one_k_point_ev": 2.682, "largest_force_left_ev_angstrom": 0.112, "structure_from_learned_potential": {"lattice_angstrom": [[9.228, 5.328, 0.0], [-9.228, 5.328, 0.0], [0.0, 0.0, 48.608]], "sites_fractional": [["Si", 0.0032, 0.5046, 0.562], ["Si", 0.1674, 0.8351, 0.5652], ["Si", 0.002, 0.9967, 0.5661], ["Si", 0.1673, 0.3428, 0.5645], ["Si", 0.3394, 0.6717, 0.5618], ["Si", 0.3359, 0.1685, 0.5624], ["Si", 0.5029, 0.5055, 0.5619], ["Si", 0.6676, 0.8316, 0.5629], ["Si", 0.4995, 0.0048, 0.5622], ["Si", 0.6685, 0.3353, 0.5633], ["Si", 0.8337, 0.6677, 0.5652], ["Si", 0.8361, 0.1654, 0.5646], ["C", 0.1711, 0.6692, 0.5506], ["C", 0.3338, 0.0024, 0.5499], ["C", 0.1687, 0.1727, 0.553], ["C", 0.334, 0.502, 0.5501], ["C", 0.5037, 0.8396, 0.5506], ["C", 0.5029, 0.3374, 0.5508], ["C", 0.6679, 0.6686, 0.5496], ["C", 0.8342, 0.9998, 0.552], ["C", 0.6707, 0.169, 0.5512], ["C", 0.8344, 0.5, 0.5512], ["C", 0.0012, 0.8327, 0.5509], ["C", 0.9991, 0.3335, 0.5511], ["Si", 0.1673, 0.6675, 0.5118], ["Si", 0.3326, 0.9999, 0.5116], ["Si", 0.1667, 0.1676, 0.5128], ["Si", 0.3328, 0.4997, 0.5115], ["Si", 0.5007, 0.8347, 0.5115], ["Si", 0.5007, 0.3343, 0.5117], ["Si", 0.6676, 0.6675, 0.5115], ["Si", 0.8334, 0.9995, 0.5125], ["Si", 0.6679, 0.1672, 0.5119], ["Si", 0.8334, 0.5002, 0.5121], ["Si", 0.0001, 0.8332, 0.5126], ["Si", 0.9995, 0.3327, 0.5119], ["C", 0.1667, 0.5, 0.4991], ["C", 0.3333, 0.8333, 0.4991], ["C", 0.1667, 1.0, 0.4991], ["C", 0.3333, 0.3333, 0.4991], ["C", 0.5, 0.6667, 0.4991], ["C", 0.5, 0.1667, 0.4991], ["C", 0.6667, 0.5, 0.4991], ["C", 0.8333, 0.8333, 0.4991], ["C", 0.6667, 1.0, 0.4991], ["C", 0.8333, 0.3333, 0.4991], ["C", 0.0, 0.6667, 0.4991], ["C", 0.0, 0.1667, 0.4991], ["Si", 0.1667, 0.5, 0.4602], ["Si", 0.3333, 0.8333, 0.4602], ["Si", 0.1667, 1.0, 0.4602], ["Si", 0.3333, 0.3333, 0.4602], ["Si", 0.5, 0.6667, 0.4602], ["Si", 0.5, 0.1667, 0.4602], ["Si", 0.6667, 0.5, 0.4602], ["Si", 0.8333, 0.8333, 0.4602], ["Si", 0.6667, 1.0, 0.4602], ["Si", 0.8333, 0.3333, 0.4602], ["Si", 0.0, 0.6667, 0.4602], ["Si", 0.0, 0.1667, 0.4602], ["C", 0.1667, 0.6667, 0.4472], ["C", 0.3333, 0.0, 0.4472], ["C", 0.1667, 0.1667, 0.4472], ["C", 0.3333, 0.5, 0.4472], ["C", 0.5, 0.8333, 0.4472], ["C", 0.5, 0.3333, 0.4472], ["C", 0.6667, 0.6667, 0.4472], ["C", 0.8333, 0.0, 0.4472], ["C", 0.6667, 0.1667, 0.4472], ["C", 0.8333, 0.5, 0.4472], ["C", 0.0, 0.8333, 0.4472], ["C", 0.0, 0.3333, 0.4472], ["Si", 0.1667, 0.6667, 0.4084], ["Si", 0.3333, 0.0, 0.4084], ["Si", 0.1667, 0.1667, 0.4084], ["Si", 0.3333, 0.5, 0.4084], ["Si", 0.5, 0.8333, 0.4084], ["Si", 0.5, 0.3333, 0.4084], ["Si", 0.6667, 0.6667, 0.4084], ["Si", 0.8333, 0.0, 0.4084], ["Si", 0.6667, 0.1667, 0.4084], ["Si", 0.8333, 0.5, 0.4084], ["Si", 0.0, 0.8333, 0.4084], ["Si", 0.0, 0.3333, 0.4084], ["C", 1.0, 0.5, 0.3955], ["C", 0.1667, 0.8333, 0.3955], ["C", 0.0, 0.0, 0.3955], ["C", 0.1667, 0.3333, 0.3955], ["C", 0.3333, 0.6667, 0.3955], ["C", 0.3333, 0.1667, 0.3955], ["C", 0.5, 0.5, 0.3955], ["C", 0.6667, 0.8333, 0.3955], ["C", 0.5, 1.0, 0.3955], ["C", 0.6667, 0.3333, 0.3955], ["C", 0.8333, 0.6667, 0.3955], ["C", 0.8333, 0.1667, 0.3955], ["Si", 1.0, 0.5, 0.3566], ["Si", 0.1667, 0.8333, 0.3566], ["Si", 0.0, 0.0, 0.3566], ["Si", 0.1667, 0.3333, 0.3566], ["Si", 0.3333, 0.6667, 0.3566], ["Si", 0.3333, 0.1667, 0.3566], ["Si", 0.5, 0.5, 0.3566], ["Si", 0.6667, 0.8333, 0.3566], ["Si", 0.5, 1.0, 0.3566], ["Si", 0.6667, 0.3333, 0.3566], ["Si", 0.8333, 0.6667, 0.3566], ["Si", 0.8333, 0.1667, 0.3566], ["C", 0.1667, 0.6667, 0.3436], ["C", 0.3333, 0.0, 0.3436], ["C", 0.1667, 0.1667, 0.3436], ["C", 0.3333, 0.5, 0.3436], ["C", 0.5, 0.8333, 0.3436], ["C", 0.5, 0.3333, 0.3436], ["C", 0.6667, 0.6667, 0.3436], ["C", 0.8333, 0.0, 0.3436], ["C", 0.6667, 0.1667, 0.3436], ["C", 0.8333, 0.5, 0.3436], ["C", 0.0, 0.8333, 0.3436], ["C", 0.0, 0.3333, 0.3436], ["H", 0.1667, 0.6667, 0.3216], ["H", 0.3333, 0.0, 0.3216], ["H", 0.1667, 0.1667, 0.3216], ["H", 0.3333, 0.5, 0.3216], ["H", 0.5, 0.8333, 0.3216], ["H", 0.5, 0.3333, 0.3216], ["H", 0.6667, 0.6667, 0.3216], ["H", 0.8333, 0.0, 0.3216], ["H", 0.6667, 0.1667, 0.3216], ["H", 0.8333, 0.5, 0.3216], ["H", 0.0, 0.8333, 0.3216], ["H", 0.0, 0.3333, 0.3216], ["Si", 0.9985, 0.5061, 0.0032], ["Si", 0.1651, 0.8327, 0.0018], ["Si", 0.999, 0.0014, 0.0034], ["Si", 0.1689, 0.333, 0.0031], ["Si", 0.3262, 0.6629, 0.9986], ["Si", 0.3325, 0.1663, 0.0017], ["Si", 0.4996, 0.5012, 0.9968], ["Si", 0.6625, 0.8351, 0.9978], ["Si", 0.4998, 1.0, 0.997], ["Si", 0.6698, 0.3364, 0.9988], ["Si", 0.8333, 0.6673, 0.0011], ["Si", 0.8357, 0.1705, 0.9959], ["C", 0.1661, 0.669, 0.0144], ["C", 0.3325, 0.9999, 0.0121], ["C", 0.167, 0.1664, 0.0151], ["C", 0.3354, 0.5006, 0.0123], ["C", 0.4953, 0.8315, 0.0117], ["C", 0.499, 0.3347, 0.0114], ["C", 0.6653, 0.6668, 0.0109], ["C", 0.8318, 0.0023, 0.0119], ["C", 0.6681, 0.167, 0.0112], ["C", 0.8319, 0.5025, 0.0144], ["C", 0.9989, 0.8341, 0.0138], ["C", 0.0012, 0.3369, 0.0119], ["Si", 0.1673, 0.6675, 0.0526], ["Si", 0.3339, 1.0, 0.0517], ["Si", 0.1671, 0.1667, 0.0532], ["Si", 0.3349, 0.5008, 0.0516], ["Si", 0.4994, 0.8334, 0.0508], ["Si", 0.5, 0.3341, 0.0512], ["Si", 0.6657, 0.6662, 0.051], ["Si", 0.8318, 0.0005, 0.0513], ["Si", 0.6671, 0.1661, 0.0505], ["Si", 0.8325, 0.5002, 0.0525], ["Si", 0.9995, 0.8331, 0.0526], ["Si", 0.9993, 0.3334, 0.0517], ["C", 0.1667, 0.5, 0.0646], ["C", 0.3333, 0.8333, 0.0646], ["C", 0.1667, 1.0, 0.0646], ["C", 0.3333, 0.3333, 0.0646], ["C", 0.5, 0.6667, 0.0646], ["C", 0.5, 0.1667, 0.0646], ["C", 0.6667, 0.5, 0.0646], ["C", 0.8333, 0.8333, 0.0646], ["C", 0.6667, 1.0, 0.0646], ["C", 0.8333, 0.3333, 0.0646], ["C", 0.0, 0.6667, 0.0646], ["C", 0.0, 0.1667, 0.0646], ["Si", 0.1667, 0.5, 0.1036], ["Si", 0.3333, 0.8333, 0.1036], ["Si", 0.1667, 1.0, 0.1036], ["Si", 0.3333, 0.3333, 0.1036], ["Si", 0.5, 0.6667, 0.1036], ["Si", 0.5, 0.1667, 0.1036], ["Si", 0.6667, 0.5, 0.1036], ["Si", 0.8333, 0.8333, 0.1036], ["Si", 0.6667, 1.0, 0.1036], ["Si", 0.8333, 0.3333, 0.1036], ["Si", 0.0, 0.6667, 0.1036], ["Si", 0.0, 0.1667, 0.1036], ["C", 0.1667, 0.6667, 0.1166], ["C", 0.3333, 0.0, 0.1166], ["C", 0.1667, 0.1667, 0.1166], ["C", 0.3333, 0.5, 0.1166], ["C", 0.5, 0.8333, 0.1166], ["C", 0.5, 0.3333, 0.1166], ["C", 0.6667, 0.6667, 0.1166], ["C", 0.8333, 0.0, 0.1166], ["C", 0.6667, 0.1667, 0.1166], ["C", 0.8333, 0.5, 0.1166], ["C", 0.0, 0.8333, 0.1166], ["C", 0.0, 0.3333, 0.1166], ["Si", 0.1667, 0.6667, 0.1554], ["Si", 0.3333, 0.0, 0.1554], ["Si", 0.1667, 0.1667, 0.1554], ["Si", 0.3333, 0.5, 0.1554], ["Si", 0.5, 0.8333, 0.1554], ["Si", 0.5, 0.3333, 0.1554], ["Si", 0.6667, 0.6667, 0.1554], ["Si", 0.8333, 0.0, 0.1554], ["Si", 0.6667, 0.1667, 0.1554], ["Si", 0.8333, 0.5, 0.1554], ["Si", 0.0, 0.8333, 0.1554], ["Si", 0.0, 0.3333, 0.1554], ["C", 1.0, 0.5, 0.1682], ["C", 0.1667, 0.8333, 0.1682], ["C", 0.0, 0.0, 0.1682], ["C", 0.1667, 0.3333, 0.1682], ["C", 0.3333, 0.6667, 0.1682], ["C", 0.3333, 0.1667, 0.1682], ["C", 0.5, 0.5, 0.1682], ["C", 0.6667, 0.8333, 0.1682], ["C", 0.5, 1.0, 0.1682], ["C", 0.6667, 0.3333, 0.1682], ["C", 0.8333, 0.6667, 0.1682], ["C", 0.8333, 0.1667, 0.1682], ["Si", 1.0, 0.5, 0.2072], ["Si", 0.1667, 0.8333, 0.2072], ["Si", 0.0, 0.0, 0.2072], ["Si", 0.1667, 0.3333, 0.2072], ["Si", 0.3333, 0.6667, 0.2072], ["Si", 0.3333, 0.1667, 0.2072], ["Si", 0.5, 0.5, 0.2072], ["Si", 0.6667, 0.8333, 0.2072], ["Si", 0.5, 1.0, 0.2072], ["Si", 0.6667, 0.3333, 0.2072], ["Si", 0.8333, 0.6667, 0.2072], ["Si", 0.8333, 0.1667, 0.2072], ["C", 0.1667, 0.6667, 0.2202], ["C", 0.3333, 0.0, 0.2202], ["C", 0.1667, 0.1667, 0.2202], ["C", 0.3333, 0.5, 0.2202], ["C", 0.5, 0.8333, 0.2202], ["C", 0.5, 0.3333, 0.2202], ["C", 0.6667, 0.6667, 0.2202], ["C", 0.8333, 0.0, 0.2202], ["C", 0.6667, 0.1667, 0.2202], ["C", 0.8333, 0.5, 0.2202], ["C", 0.0, 0.8333, 0.2202], ["C", 0.0, 0.3333, 0.2202], ["H", 0.1667, 0.6667, 0.2422], ["H", 0.3333, 0.0, 0.2422], ["H", 0.1667, 0.1667, 0.2422], ["H", 0.3333, 0.5, 0.2422], ["H", 0.5, 0.8333, 0.2422], ["H", 0.5, 0.3333, 0.2422], ["H", 0.6667, 0.6667, 0.2422], ["H", 0.8333, 0.0, 0.2422], ["H", 0.6667, 0.1667, 0.2422], ["H", 0.8333, 0.5, 0.2422], ["H", 0.0, 0.8333, 0.2422], ["H", 0.0, 0.3333, 0.2422], ["O", 0.4684, 0.4156, 0.8529], ["P", 0.4005, 0.4158, 0.7461], ["O", 0.0168, 0.5109, 0.5961], ["O", 0.9263, 0.6983, 0.7092], ["P", 0.1043, 0.1863, 0.6647], ["O", 0.7202, 0.4579, 0.8456], ["O", 0.3015, 0.1589, 0.9662], ["O", 0.5929, 0.9816, 0.6956], ["O", 0.9798, 0.6687, 0.6615], ["O", 0.8788, 0.7826, 0.7538], ["O", 0.5192, 0.7895, 0.8532], ["P", 0.912, 0.2634, 0.7838], ["O", 0.5158, 0.2865, 0.8149], ["O", 0.9367, 0.196, 0.7583], ["P", 0.4804, 0.7501, 0.8227], ["P", 0.559, 0.3434, 0.8448], ["O", 0.8103, 0.6468, 0.597], ["O", 0.3531, 0.5254, 0.7557], ["O", 0.4948, 0.5245, 0.596], ["Ba", 0.8696, 0.8175, 0.6365], ["O", 0.7434, 0.1435, 0.6482], ["O", 0.867, 0.6799, 0.9663], ["O", 0.4557, 0.9039, 0.7415], ["Ba", 0.0878, 0.4255, 0.9328], ["O", 0.1608, 0.3843, 0.5988], ["O", 0.3665, 0.171, 0.5964], ["Ba", 0.4999, 0.3337, 0.6778], ["Ba", 0.71, 0.693, 0.8605], ["O", 0.1357, 0.1571, 0.9263], ["O", 0.8824, 0.1454, 0.8097], ["P", 0.93, 0.5825, 0.6879], ["O", 0.7875, 0.9644, 0.719], ["Ba", 0.8252, 0.2472, 0.7099], ["P", 0.971, 0.0967, 0.8294], ["O", 0.1143, 0.0511, 0.6701], ["Ba", 0.6059, 0.2081, 0.9274], ["O", 0.9939, 0.5355, 0.9689], ["O", 0.9408, 0.7621, 0.8221], ["O", 0.1993, 0.5845, 0.6354], ["Ba", 0.3018, 0.3992, 0.8085], ["O", 0.2901, 0.6351, 0.9665], ["P", 0.6727, 0.8822, 0.6967], ["O", 0.8609, 0.185, 0.963], ["P", 0.0829, 0.905, 0.8214], ["O", 0.5674, 0.6756, 0.8125], ["O", 0.0943, 0.2271, 0.8432], ["P", 0.4471, 0.9506, 0.7119], ["O", 0.5022, 0.0311, 0.5968], ["O", 0.4825, 0.1557, 0.6392], ["O", 0.1722, 0.3001, 0.9686], ["Ba", 0.7682, 0.5226, 0.7915], ["O", 0.5239, 0.8872, 0.805], ["O", 0.8427, 0.1638, 0.5995], ["O", 0.1911, 0.9131, 0.8002], ["P", 0.487, 0.5043, 0.9291], ["Ba", 0.4493, 0.7978, 0.9275], ["Ba", 0.2706, 0.1955, 0.8796], ["O", 0.9616, 0.5975, 0.7537], ["O", 0.7335, 0.8901, 0.6689], ["Ba", 0.2377, 0.8717, 0.6468], ["O", 0.4855, 0.9992, 0.9642], ["O", 0.0294, 0.022, 0.9687], ["O", 0.2427, 0.3145, 0.6543], ["P", 0.5001, 0.167, 0.609], ["O", 0.6618, 0.0236, 0.903], ["O", 0.5222, 0.2171, 0.8649], ["Ba", 0.6544, 0.07, 0.8519], ["O", 0.043, 0.2302, 0.689], ["P", 0.5001, 0.6619, 0.6094], ["O", 0.365, 0.3829, 0.7152], ["Ba", 0.2891, 0.5562, 0.6868], ["O", 0.5574, 0.733, 0.7066], ["O", 0.3184, 0.6435, 0.8187], ["O", 0.6861, 0.3624, 0.9668], ["P", 0.1017, 0.469, 0.6165], ["Ba", 0.2198, 0.6839, 0.7724], ["O", 0.4979, 0.6527, 0.6395], ["O", 0.3106, 0.2683, 0.7616], ["O", 0.3739, 0.6759, 0.5955], ["Ba", 0.4382, 0.1032, 0.7742], ["O", 0.1835, 0.8366, 0.5973], ["Ba", 0.6334, 0.7843, 0.7601], ["O", 0.7742, 0.455, 0.6868], ["O", 0.0108, 0.658, 0.9249], ["O", 0.6392, 0.3042, 0.5978], ["O", 0.6591, 0.8384, 0.9651], ["O", 0.1458, 0.9666, 0.8493], ["P", 0.1635, 0.1596, 0.9564], ["O", 0.4606, 0.101, 0.7121], ["O", 0.3247, 0.833, 0.6952], ["O", 0.7695, 0.2646, 0.7823], ["P", 0.8716, 0.1868, 0.6313], ["O", 0.4848, 0.369, 0.9188], ["O", 0.9997, 0.9937, 0.5981], ["P", 0.979, 0.736, 0.7407], ["O", 0.6116, 0.6475, 0.918], ["O", 0.0298, 0.5296, 0.6986], ["Ba", 0.0714, 0.0748, 0.7317], ["O", 0.5616, 0.4781, 0.7531], ["O", 0.9761, 0.1305, 0.6402], ["Ba", 0.8235, 0.9602, 0.9266], ["O", 0.4941, 0.504, 0.9627], ["O", 0.9755, 0.356, 0.6352], ["O", 0.0341, 0.0259, 0.8089], ["O", 0.861, 0.9887, 0.8491], ["O", 0.3432, 0.4973, 0.921], ["O", 0.0426, 0.4048, 0.7924], ["P", 0.0005, 0.6729, 0.9549], ["O", 0.1379, 0.8093, 0.9671], ["O", 0.1355, 0.8588, 0.7403], ["O", 0.6398, 0.8006, 0.5973]]}, "structure_after_r2scan": {"lattice_angstrom": [[9.228, 5.328, 0.0], [-9.228, 5.328, 0.0], [0.0, 0.0, 48.608]], "sites_fractional": [["Si", 0.0025, 0.5016, 0.5628], ["Si", 0.1644, 0.833, 0.5658], ["Si", 0.9994, 0.9939, 0.5658], ["Si", 0.1653, 0.338, 0.5643], ["Si", 0.3373, 0.6701, 0.562], ["Si", 0.3343, 0.1665, 0.5629], ["Si", 0.5018, 0.5049, 0.5626], ["Si", 0.667, 0.8308, 0.5628], ["Si", 0.4982, 0.0024, 0.5623], ["Si", 0.667, 0.333, 0.5637], ["Si", 0.8318, 0.6648, 0.5653], ["Si", 0.835, 0.1618, 0.5647], ["C", 0.169, 0.6675, 0.5511], ["C", 0.3319, 0.0001, 0.5503], ["C", 0.1676, 0.1698, 0.5529], ["C", 0.3324, 0.5001, 0.5505], ["C", 0.5022, 0.8377, 0.5506], ["C", 0.5017, 0.3364, 0.5513], ["C", 0.6668, 0.6671, 0.5498], ["C", 0.833, 0.9979, 0.5515], ["C", 0.6697, 0.167, 0.5515], ["C", 0.834, 0.4976, 0.5516], ["C", 0.9995, 0.8304, 0.5509], ["C", 0.9979, 0.3312, 0.5513], ["Si", 0.167, 0.6672, 0.5121], ["Si", 0.3321, 0.9994, 0.5119], ["Si", 0.1668, 0.1671, 0.5128], ["Si", 0.3326, 0.4994, 0.5117], ["Si", 0.5005, 0.8345, 0.5116], ["Si", 0.5006, 0.3344, 0.512], ["Si", 0.6674, 0.6672, 0.5117], ["Si", 0.833, 0.999, 0.5124], ["Si", 0.6679, 0.1668, 0.5121], ["Si", 0.8335, 0.4996, 0.5123], ["Si", 0.9998, 0.8326, 0.5127], ["Si", 0.9993, 0.3324, 0.5121], ["C", 0.1667, 0.5, 0.4991], ["C", 0.3333, 0.8333, 0.4991], ["C", 0.1667, 1.0, 0.4991], ["C", 0.3333, 0.3333, 0.4991], ["C", 0.5, 0.6667, 0.4991], ["C", 0.5, 0.1667, 0.4991], ["C", 0.6667, 0.5, 0.4991], ["C", 0.8333, 0.8333, 0.4991], ["C", 0.6667, 1.0, 0.4991], ["C", 0.8333, 0.3333, 0.4991], ["C", 0.0, 0.6667, 0.4991], ["C", 0.0, 0.1667, 0.4991], ["Si", 0.1667, 0.5, 0.4602], ["Si", 0.3333, 0.8333, 0.4602], ["Si", 0.1667, 1.0, 0.4602], ["Si", 0.3333, 0.3333, 0.4602], ["Si", 0.5, 0.6667, 0.4602], ["Si", 0.5, 0.1667, 0.4602], ["Si", 0.6667, 0.5, 0.4602], ["Si", 0.8333, 0.8333, 0.4602], ["Si", 0.6667, 1.0, 0.4602], ["Si", 0.8333, 0.3333, 0.4602], ["Si", 0.0, 0.6667, 0.4602], ["Si", 0.0, 0.1667, 0.4602], ["C", 0.1667, 0.6667, 0.4472], ["C", 0.3333, 0.0, 0.4472], ["C", 0.1667, 0.1667, 0.4472], ["C", 0.3333, 0.5, 0.4472], ["C", 0.5, 0.8333, 0.4472], ["C", 0.5, 0.3333, 0.4472], ["C", 0.6667, 0.6667, 0.4472], ["C", 0.8333, 0.0, 0.4472], ["C", 0.6667, 0.1667, 0.4472], ["C", 0.8333, 0.5, 0.4472], ["C", 0.0, 0.8333, 0.4472], ["C", 0.0, 0.3333, 0.4472], ["Si", 0.1667, 0.6667, 0.4084], ["Si", 0.3333, 0.0, 0.4084], ["Si", 0.1667, 0.1667, 0.4084], ["Si", 0.3333, 0.5, 0.4084], ["Si", 0.5, 0.8333, 0.4084], ["Si", 0.5, 0.3333, 0.4084], ["Si", 0.6667, 0.6667, 0.4084], ["Si", 0.8333, 0.0, 0.4084], ["Si", 0.6667, 0.1667, 0.4084], ["Si", 0.8333, 0.5, 0.4084], ["Si", 0.0, 0.8333, 0.4084], ["Si", 0.0, 0.3333, 0.4084], ["C", 1.0, 0.5, 0.3955], ["C", 0.1667, 0.8333, 0.3955], ["C", 0.0, 0.0, 0.3955], ["C", 0.1667, 0.3333, 0.3955], ["C", 0.3333, 0.6667, 0.3955], ["C", 0.3333, 0.1667, 0.3955], ["C", 0.5, 0.5, 0.3955], ["C", 0.6667, 0.8333, 0.3955], ["C", 0.5, 1.0, 0.3955], ["C", 0.6667, 0.3333, 0.3955], ["C", 0.8333, 0.6667, 0.3955], ["C", 0.8333, 0.1667, 0.3955], ["Si", 1.0, 0.5, 0.3566], ["Si", 0.1667, 0.8333, 0.3566], ["Si", 0.0, 0.0, 0.3566], ["Si", 0.1667, 0.3333, 0.3566], ["Si", 0.3333, 0.6667, 0.3566], ["Si", 0.3333, 0.1667, 0.3566], ["Si", 0.5, 0.5, 0.3566], ["Si", 0.6667, 0.8333, 0.3566], ["Si", 0.5, 1.0, 0.3566], ["Si", 0.6667, 0.3333, 0.3566], ["Si", 0.8333, 0.6667, 0.3566], ["Si", 0.8333, 0.1667, 0.3566], ["C", 0.1667, 0.6667, 0.3436], ["C", 0.3333, 0.0, 0.3436], ["C", 0.1667, 0.1667, 0.3436], ["C", 0.3333, 0.5, 0.3436], ["C", 0.5, 0.8333, 0.3436], ["C", 0.5, 0.3333, 0.3436], ["C", 0.6667, 0.6667, 0.3436], ["C", 0.8333, 0.0, 0.3436], ["C", 0.6667, 0.1667, 0.3436], ["C", 0.8333, 0.5, 0.3436], ["C", 0.0, 0.8333, 0.3436], ["C", 0.0, 0.3333, 0.3436], ["H", 0.1667, 0.6667, 0.3216], ["H", 0.3333, 0.0, 0.3216], ["H", 0.1667, 0.1667, 0.3216], ["H", 0.3333, 0.5, 0.3216], ["H", 0.5, 0.8333, 0.3216], ["H", 0.5, 0.3333, 0.3216], ["H", 0.6667, 0.6667, 0.3216], ["H", 0.8333, 0.0, 0.3216], ["H", 0.6667, 0.1667, 0.3216], ["H", 0.8333, 0.5, 0.3216], ["H", 0.0, 0.8333, 0.3216], ["H", 0.0, 0.3333, 0.3216], ["Si", 0.9981, 0.504, 0.0027], ["Si", 0.1644, 0.8311, 0.0016], ["Si", 0.9979, 0.0001, 0.0035], ["Si", 0.168, 0.3323, 0.0032], ["Si", 0.326, 0.6612, 0.9986], ["Si", 0.3313, 0.1652, 0.0016], ["Si", 0.4997, 0.4986, 0.9975], ["Si", 0.6636, 0.8338, 0.9977], ["Si", 0.4996, 0.9989, 0.9969], ["Si", 0.668, 0.3347, 0.9989], ["Si", 0.8329, 0.6656, 0.0012], ["Si", 0.8346, 0.1698, 0.996], ["C", 0.1657, 0.6676, 0.0142], ["C", 0.3318, 0.9988, 0.0119], ["C", 0.1661, 0.1655, 0.0151], ["C", 0.3353, 0.4993, 0.0124], ["C", 0.4959, 0.8306, 0.0115], ["C", 0.4979, 0.3327, 0.0119], ["C", 0.6654, 0.6655, 0.0111], ["C", 0.8313, 0.0013, 0.012], ["C", 0.6669, 0.1658, 0.0113], ["C", 0.8318, 0.5008, 0.0143], ["C", 0.9986, 0.8333, 0.0138], ["C", 0.0008, 0.3358, 0.012], ["Si", 0.1672, 0.6672, 0.0523], ["Si", 0.3337, 0.9996, 0.0515], ["Si", 0.167, 0.1666, 0.0531], ["Si", 0.3347, 0.5005, 0.0515], ["Si", 0.4994, 0.8331, 0.0506], ["Si", 0.4996, 0.3334, 0.0513], ["Si", 0.6658, 0.666, 0.051], ["Si", 0.8316, 0.0003, 0.0512], ["Si", 0.6669, 0.1658, 0.0505], ["Si", 0.8326, 0.4999, 0.0523], ["Si", 0.9994, 0.8329, 0.0525], ["Si", 0.9993, 0.3335, 0.0517], ["C", 0.1667, 0.5, 0.0646], ["C", 0.3333, 0.8333, 0.0646], ["C", 0.1667, 1.0, 0.0646], ["C", 0.3333, 0.3333, 0.0646], ["C", 0.5, 0.6667, 0.0646], ["C", 0.5, 0.1667, 0.0646], ["C", 0.6667, 0.5, 0.0646], ["C", 0.8333, 0.8333, 0.0646], ["C", 0.6667, 1.0, 0.0646], ["C", 0.8333, 0.3333, 0.0646], ["C", 0.0, 0.6667, 0.0646], ["C", 0.0, 0.1667, 0.0646], ["Si", 0.1667, 0.5, 0.1036], ["Si", 0.3333, 0.8333, 0.1036], ["Si", 0.1667, 1.0, 0.1036], ["Si", 0.3333, 0.3333, 0.1036], ["Si", 0.5, 0.6667, 0.1036], ["Si", 0.5, 0.1667, 0.1036], ["Si", 0.6667, 0.5, 0.1036], ["Si", 0.8333, 0.8333, 0.1036], ["Si", 0.6667, 1.0, 0.1036], ["Si", 0.8333, 0.3333, 0.1036], ["Si", 0.0, 0.6667, 0.1036], ["Si", 0.0, 0.1667, 0.1036], ["C", 0.1667, 0.6667, 0.1166], ["C", 0.3333, 0.0, 0.1166], ["C", 0.1667, 0.1667, 0.1166], ["C", 0.3333, 0.5, 0.1166], ["C", 0.5, 0.8333, 0.1166], ["C", 0.5, 0.3333, 0.1166], ["C", 0.6667, 0.6667, 0.1166], ["C", 0.8333, 0.0, 0.1166], ["C", 0.6667, 0.1667, 0.1166], ["C", 0.8333, 0.5, 0.1166], ["C", 0.0, 0.8333, 0.1166], ["C", 0.0, 0.3333, 0.1166], ["Si", 0.1667, 0.6667, 0.1554], ["Si", 0.3333, 0.0, 0.1554], ["Si", 0.1667, 0.1667, 0.1554], ["Si", 0.3333, 0.5, 0.1554], ["Si", 0.5, 0.8333, 0.1554], ["Si", 0.5, 0.3333, 0.1554], ["Si", 0.6667, 0.6667, 0.1554], ["Si", 0.8333, 0.0, 0.1554], ["Si", 0.6667, 0.1667, 0.1554], ["Si", 0.8333, 0.5, 0.1554], ["Si", 0.0, 0.8333, 0.1554], ["Si", 0.0, 0.3333, 0.1554], ["C", 1.0, 0.5, 0.1682], ["C", 0.1667, 0.8333, 0.1682], ["C", 0.0, 0.0, 0.1682], ["C", 0.1667, 0.3333, 0.1682], ["C", 0.3333, 0.6667, 0.1682], ["C", 0.3333, 0.1667, 0.1682], ["C", 0.5, 0.5, 0.1682], ["C", 0.6667, 0.8333, 0.1682], ["C", 0.5, 1.0, 0.1682], ["C", 0.6667, 0.3333, 0.1682], ["C", 0.8333, 0.6667, 0.1682], ["C", 0.8333, 0.1667, 0.1682], ["Si", 1.0, 0.5, 0.2072], ["Si", 0.1667, 0.8333, 0.2072], ["Si", 0.0, 0.0, 0.2072], ["Si", 0.1667, 0.3333, 0.2072], ["Si", 0.3333, 0.6667, 0.2072], ["Si", 0.3333, 0.1667, 0.2072], ["Si", 0.5, 0.5, 0.2072], ["Si", 0.6667, 0.8333, 0.2072], ["Si", 0.5, 1.0, 0.2072], ["Si", 0.6667, 0.3333, 0.2072], ["Si", 0.8333, 0.6667, 0.2072], ["Si", 0.8333, 0.1667, 0.2072], ["C", 0.1667, 0.6667, 0.2202], ["C", 0.3333, 0.0, 0.2202], ["C", 0.1667, 0.1667, 0.2202], ["C", 0.3333, 0.5, 0.2202], ["C", 0.5, 0.8333, 0.2202], ["C", 0.5, 0.3333, 0.2202], ["C", 0.6667, 0.6667, 0.2202], ["C", 0.8333, 0.0, 0.2202], ["C", 0.6667, 0.1667, 0.2202], ["C", 0.8333, 0.5, 0.2202], ["C", 0.0, 0.8333, 0.2202], ["C", 0.0, 0.3333, 0.2202], ["H", 0.1667, 0.6667, 0.2422], ["H", 0.3333, 0.0, 0.2422], ["H", 0.1667, 0.1667, 0.2422], ["H", 0.3333, 0.5, 0.2422], ["H", 0.5, 0.8333, 0.2422], ["H", 0.5, 0.3333, 0.2422], ["H", 0.6667, 0.6667, 0.2422], ["H", 0.8333, 0.0, 0.2422], ["H", 0.6667, 0.1667, 0.2422], ["H", 0.8333, 0.5, 0.2422], ["H", 0.0, 0.8333, 0.2422], ["H", 0.0, 0.3333, 0.2422], ["O", 0.4679, 0.3577, 0.8554], ["P", 0.3976, 0.3628, 0.7486], ["O", 0.0182, 0.5024, 0.5971], ["O", 0.9563, 0.6769, 0.7139], ["P", 0.1086, 0.1678, 0.6651], ["O", 0.7196, 0.3983, 0.8484], ["O", 0.297, 0.1568, 0.9663], ["O", 0.6079, 0.944, 0.698], ["O", 0.005, 0.654, 0.6653], ["O", 0.8838, 0.7328, 0.7589], ["O", 0.532, 0.7448, 0.8559], ["P", 0.9238, 0.2139, 0.7878], ["O", 0.5147, 0.2246, 0.818], ["O", 0.9542, 0.1583, 0.7613], ["P", 0.4844, 0.6928, 0.8262], ["P", 0.558, 0.285, 0.8477], ["O", 0.8074, 0.6399, 0.597], ["O", 0.3604, 0.4762, 0.7602], ["O", 0.4936, 0.5285, 0.5968], ["Ba", 0.9035, 0.809, 0.6365], ["O", 0.7394, 0.1108, 0.6481], ["O", 0.8664, 0.6768, 0.9664], ["O", 0.4623, 0.8571, 0.7432], ["Ba", 0.0976, 0.4261, 0.9311], ["O", 0.156, 0.3688, 0.5989], ["O", 0.3648, 0.1688, 0.597], ["Ba", 0.5178, 0.2982, 0.6847], ["Ba", 0.7122, 0.6369, 0.864], ["O", 0.1322, 0.1553, 0.9265], ["O", 0.8938, 0.0879, 0.8123], ["P", 0.9523, 0.5624, 0.6911], ["O", 0.7937, 0.9228, 0.7235], ["Ba", 0.8376, 0.2191, 0.7139], ["P", 0.9762, 0.0394, 0.8336], ["O", 0.1199, 0.0332, 0.6701], ["Ba", 0.6375, 0.2024, 0.9285], ["O", 0.9944, 0.532, 0.9682], ["O", 0.9403, 0.6994, 0.8274], ["O", 0.1966, 0.5575, 0.6367], ["Ba", 0.3043, 0.3417, 0.8119], ["O", 0.2913, 0.6327, 0.9664], ["P", 0.6882, 0.8453, 0.6996], ["O", 0.8575, 0.1868, 0.9632], ["P", 0.0827, 0.8417, 0.8283], ["O", 0.5705, 0.618, 0.8158], ["O", 0.0985, 0.1704, 0.8475], ["P", 0.4625, 0.9147, 0.7142], ["O", 0.4974, 0.0261, 0.5971], ["O", 0.4826, 0.1494, 0.6397], ["O", 0.1686, 0.299, 0.9686], ["Ba", 0.768, 0.4658, 0.7941], ["O", 0.5173, 0.8214, 0.8067], ["O", 0.842, 0.151, 0.5994], ["O", 0.1985, 0.8507, 0.809], ["P", 0.4925, 0.4898, 0.9301], ["Ba", 0.4615, 0.7908, 0.9286], ["Ba", 0.2752, 0.1428, 0.8843], ["O", 0.9759, 0.5565, 0.7576], ["O", 0.762, 0.8609, 0.6729], ["Ba", 0.2749, 0.8362, 0.6446], ["O", 0.4884, 0.997, 0.964], ["O", 0.026, 0.021, 0.9688], ["O", 0.2464, 0.2976, 0.6553], ["P", 0.497, 0.1632, 0.6095], ["O", 0.6789, 0.0063, 0.9032], ["O", 0.5215, 0.1619, 0.8686], ["Ba", 0.6581, 0.0237, 0.8517], ["O", 0.0453, 0.2057, 0.69], ["P", 0.5007, 0.6673, 0.6097], ["O", 0.3533, 0.3344, 0.718], ["Ba", 0.2988, 0.5257, 0.6877], ["O", 0.5706, 0.6935, 0.7078], ["O", 0.3218, 0.5825, 0.8247], ["O", 0.6808, 0.359, 0.9669], ["P", 0.0954, 0.4491, 0.6171], ["Ba", 0.2277, 0.631, 0.7788], ["O", 0.497, 0.6666, 0.6398], ["O", 0.3068, 0.215, 0.7639], ["O", 0.3708, 0.6782, 0.5961], ["Ba", 0.4146, 0.0381, 0.7765], ["O", 0.1727, 0.8315, 0.5983], ["Ba", 0.6358, 0.7316, 0.7627], ["O", 0.7941, 0.4386, 0.6903], ["O", 0.0061, 0.6582, 0.9246], ["O", 0.6367, 0.2994, 0.5983], ["O", 0.6649, 0.836, 0.9649], ["O", 0.1349, 0.9, 0.857], ["P", 0.1598, 0.1587, 0.9566], ["O", 0.4844, 0.069, 0.7162], ["O", 0.3388, 0.8093, 0.6962], ["O", 0.7806, 0.213, 0.7871], ["P", 0.8699, 0.1655, 0.6313], ["O", 0.4882, 0.3525, 0.9206], ["O", 0.994, 0.9882, 0.5977], ["P", 0.9935, 0.6984, 0.7462], ["O", 0.6229, 0.6298, 0.9191], ["O", 0.0458, 0.5004, 0.7011], ["Ba", 0.0749, 0.0325, 0.7301], ["O", 0.5595, 0.4173, 0.7535], ["O", 0.9807, 0.1176, 0.6404], ["Ba", 0.8318, 0.9268, 0.9249], ["O", 0.4953, 0.4966, 0.9635], ["O", 0.9659, 0.3364, 0.6353], ["O", 0.0409, 0.9645, 0.8147], ["O", 0.8617, 0.9351, 0.8531], ["O", 0.3534, 0.4904, 0.9215], ["O", 0.0515, 0.353, 0.7982], ["P", 0.9993, 0.6695, 0.9548], ["O", 0.1363, 0.8061, 0.9669], ["O", 0.1481, 0.8252, 0.7486], ["O", 0.6393, 0.8032, 0.5972]]}, "definitions": "The barrier for holes is the channel's valence edge less the insulator's, and that for electrons is the insulator's conduction edge less the channel's. By our own rule, the glass's valence edge passes over one filled level for every 20 anions, which in oxides usually puts it 0.2 to 0.7 eV under the highest, and with nitrogen can put it further. Its conduction edge passes over up to as many empty levels that are spread over fewer than ten atoms.", "run_times": ["r²SCAN and HSE06 on the channel's crystal (8 atoms): 8 s on 16 vCPUs (Intel Xeon).", "melt, quench and vibrations of the glass with PET-MAD, 6 runs (99 atoms): 2,011 to 3,198 s each on 4 vCPUs (AMD EPYC).", "r²SCAN relaxation of the glass in the DFT code, 6 runs (99 atoms): 375 to 637 s each on 16 vCPUs (AMD EPYC, Intel Xeon).", "levels of the glass in the DFT code, once with HSE06 and twice with dielectric-dependent PBE0, 6 runs (99 atoms): 224 to 666 s each on 16 vCPUs (AMD EPYC, Intel Xeon).", "melt and quench of the insulator on the channel with PET-MAD, 10 runs (279 atoms): 1,314 to 1,644 s each on 16 vCPUs (AMD EPYC).", "r²SCAN relaxation of the stack in the DFT code, 10 runs (375 atoms): 294 to 731 s each on 16 vCPUs (Intel Xeon)."]}